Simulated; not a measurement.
{"formula": "RaSrCu2O4", "space_group": "P4/mmm", "property": "band gap", "method": {"name": "HSE06, without phonons or spin–orbit coupling", "program": "dft", "known_error": "In our tests on nine magnetic oxides of copper, HSE06's gap was always wider than the measured one, by 1.4 eV on average."}, "notes": ["Whether the gap is direct is judged in the zone of the magnetic cell, which is twice as large as the crystal's primitive cell and folds its bands.", "HSE06 with spin–orbit coupling isn't set up here for magnets.", "Spin–orbit coupling, which is left out, may change this gap.", "The remaining notes are on the crystal's structure and ground state.", "Nearly all the compounds of Ra from which the hull is built are copies of like elements' compounds, so a missing competing phase is likelier than usual.", "Without a U, r²SCAN can turn an insulating oxide or halide with moments into a metal.", "r²SCAN can give a metal moments that are too large, or that the real one lacks, and can choose the wrong order."], "values": {"band_gap_eV": 1.83, "gap_type": "indirect", "least_direct_gap_eV": 2.14, "band_gap_with_spin_orbit_eV": null, "sizes_of_the_largest_moments_within_atomic_spheres_μB": {"Cu": 0.63}}, "structure": {"cell": {"a": 3.953, "c": 7.455}, "sites": [["Ra", "1a", 0, 0, 0], ["Sr", "1b", 0, 0, 0.5], ["Cu", "2h", 0.5, 0.5, 0.2782], ["O", "4i", 0, 0.5, 0.2733]], "relaxed_in": "r²SCAN", "starting_structure": "a guess, made by putting other elements into another crystal's structure, with its cell estimated from like compounds, by learned potentials and a fit to DFT's volumes"}, "ground_state": {"method": "r²SCAN", "program": "dft", "energy_above_hull_meV_per_atom": 51, "band_gap_eV": 0.0, "band_gap_with_spin_orbit_eV": 0.0, "magnetic_order": "antiferromagnetic"}, "notes_on_the_results": {"notes": ["The structure was relaxed as a metal's, since r²SCAN leaves it no gap."]}, "run_times": {"this_property": ["HSE06 single point with band energies, 2 runs (16 atoms, 54 k-points, bands at 3 k-points, spin-polarised): 41 to 42 s each on 32 vCPUs (Intel Xeon)."]}}